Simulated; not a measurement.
{"formula": "Cu3Ti2Ta2O12", "space_group": "C2/m", "property": "relaxed structure and formation energy", "method": {"name": "r²SCAN", "program": "dft", "known_error": "On oxides and halides in our tests, it missed measured formation enthalpies by 0.07 eV per atom and volumes by 1% on average. Its competing phases and elements may have used any of our builds. Put on one zero, their energies agreed within 0.13 meV per atom in nine of ten, but about one magnetic run in fifty ended in another state."}, "notes": ["A learned potential took the relaxation's first steps, and DFT finished it. No distortion of lower symmetry was looked for, except any that an order of spins or orbitals brings, so the crystal may be unstable against one.", "The values with spin–orbit coupling rest on a further run, with no atom moved and the spins started along c. All the others leave it out.", "The hull is built from a list of measured and predicted phases of these elements, in the same method. Most of those were relaxed by a learned potential and then loosely by DFT, which in a few left the potential's cell as it was.", "In our tests the cohesive energies of 22 transition metals missed by 0.4 eV per atom on average, and a compound carries its elements' errors in proportion.", "A label such as Cu1 counts that element's sites, in the structure's order.", "The formation energy is relative to fcc Cu, ω-Ti (lower in r²SCAN than its usual form), bcc Ta and O₂ molecules.", "Our list of phases has no other structure of this formula, so none was compared.", "The relaxed crystal is itself among the listed phases, one from the Materials Project.", "Its gap is called direct or indirect in the zone of the magnetic cell, which is twice as large as the crystal's primitive cell and folds its bands.", "r²SCAN can choose the wrong magnetic order, or give one to a crystal that really has none."], "caution": "Some of these results are doubtful; see the notes after them.", "structure": {"cell": {"a": 10.456, "b": 7.441, "c": 7.433, "beta": 134.67}, "sites": [["Cu", "2a", 0, 0, 0], ["Cu", "2b", 0, 0.5, 0], ["Cu", "2c", 0, 0, 0.5], ["Ti", "4e", 0.25, 0.25, 0], ["Ta", "4f", 0.25, 0.25, 0.5], ["O", "4i", 0.3155, 0, 0.0034], ["O", "4i", 0.3201, 0, 0.6305], ["O", "8j", 0.0004, 0.1886, 0.6826], ["O", "8j", 0.1887, 0.1824, 0.1885]], "relaxed_in": "r²SCAN", "before_relaxation": {"source": "a calculated one from the Materials Project", "space_group": "C2/m", "cell": {"a": 10.576, "b": 7.518, "c": 7.508, "beta": 134.75}, "sites": [["Cu", "2a", 0, 0, 0], ["Cu", "2b", 0, 0.5, 0], ["Cu", "2c", 0, 0, 0.5], ["Ti", "4e", 0.25, 0.25, 0], ["Ta", "4f", 0.25, 0.25, 0.5], ["O", "4i", 0.3162, 0, 0.0055], ["O", "4i", 0.3188, 0, 0.6296], ["O", "8j", 0.0003, 0.1892, 0.6828], ["O", "8j", 0.1893, 0.1826, 0.189]]}}, "values": {"formation_energy_eV_per_atom": -2.408, "energy_above_hull_meV_per_atom": 24, "cohesive_energy_eV_per_atom": 6.15, "band_gap_eV": 1.23, "gap_is_direct": false, "least_direct_gap_eV": 1.35, "density_g_per_cm3": 6.79, "volume_Å3_per_atom": 10.82, "magnetic_order": "antiferromagnetic", "kind_of_order_is_decided_in_this_method": true, "net_moment_μB_per_formula_unit": 0.0, "formation_energy_with_spin_orbit_eV_per_atom": -2.407, "band_gap_with_spin_orbit_eV": 1.22, "dimensions_of_bonding": 3, "is_polar": false, "nearest_neighbours_Å": {"Cu–O": 1.95, "Ti–O": 1.97, "Ta–O": 1.98}, "neighbours": {"Cu1, Cu2 and Cu3": "8 O (4 at 1.95 and 4 at 2.74 to 2.75 Å) [CuO₄ square; more O from 3.28 Å]", "Ti": "6 O (2 at 1.97 and 4 at 1.98 Å) [TiO₆ octahedron]", "Ta": "6 O at 1.98 Å [TaO₆ octahedron]", "O1": "2 Cu at 1.95 and 2.74 Å and 2 Ti at 1.98 Å", "O2": "2 Cu at 1.95 and 2.75 Å and 2 Ta at 1.98 Å", "O3 and O4": "2 Cu (1 at 1.95 and 1 at 2.75 Å), 1 Ta at 1.98 Å and 1 Ti at 1.97 to 1.98 Å"}, "shortest_distances_of_other_pairs_Å": {"Cu–Ti": 3.21, "Cu–Ta": 3.21, "Cu–Cu": 3.72, "Ti–Ta": 3.72, "Ti–Ti": 3.72, "Ta–Ta": 3.72}, "lowest_mixture_of_other_formulas": [{"formula": "Ta2O5", "space_group": "C2/c", "share_of_atoms": 0.368, "formation_energy_eV_per_atom": -3.09, "structure_is_by_analogy": true}, {"formula": "CuO", "space_group": "C2/c", "share_of_atoms": 0.316, "formation_energy_eV_per_atom": -0.771, "structure_is_from": "the Materials Project"}, {"formula": "TiO2", "space_group": "I4_1/amd", "share_of_atoms": 0.316, "formation_energy_eV_per_atom": -3.326, "structure_is_from": "the Materials Project"}], "energy_above_that_mixture_meV_per_atom": 24}, "notes_on_the_results": {"notes": ["Through its 8 O, each Cu shares edges with 4 Cu, 4 Ti and 4 Ta. Through its 6 O, Ti shares edges with 6 Cu, and corners with 2 Ti (Ti–O–Ti 141°) and 4 Ta. Through its 6 O, Ta shares edges with 6 Cu, and corners with 4 Ti and 2 Ta (Ta–O–Ta 139°).", "The TiO₂ in the mixture lies 14 meV per atom below its usual form, which is in space group P4_2/mnm (COD 9001681).", "Without a U, the gap in r²SCAN of a compound with moments on an open d shell can be several times too narrow."]}, "run_times": {"relaxation_and_ground_state": ["The learned potential PET-MAD, first guess at the structure, which DFT may not use (19 atoms): 12 s on 4 vCPUs (AMD EPYC).", "r²SCAN single point, 2 runs (19 atoms): 8 s (100 k-points, light settings) and 10 s (45 k-points, spin-polarised) on 4 vCPUs (AMD EPYC).", "r²SCAN single point, 23 runs (spin-polarised): from 5 s (19 atoms, 100 k-points, light settings) to 38 s (38 atoms, 48 k-points, light settings) on 16 vCPUs (AMD EPYC), summing to 7.6 min.", "r²SCAN relaxation (19 atoms, 100 k-points, spin-polarised, 5 steps): 18 s on 16 vCPUs (AMD EPYC).", "r²SCAN single point with band energies, 3 runs (38 atoms, spin-polarised): from 17 s (3×3×3 k-mesh, bands at 11 k-points) to 54 s (96 k-points, bands at 47 k-points) on 16 vCPUs (AMD EPYC), summing to 1.9 min.", "r²SCAN+SOC single point with band energies (38 atoms, 3×3×3 k-mesh, bands at 11 k-points): 33 s on 16 vCPUs (AMD EPYC).", "Together these used 2.8 vCPU-hours."]}}